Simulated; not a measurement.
{"property": "adsorption energy", "adsorbate": "CF", "adsorbate_name": "carbon monofluoride", "adsorbate_formula": "CF", "surface": "bare Ir(111)", "series": ["Adsorption of CFx on bare Ir(111), changing the number of F", "Adsorption of CF on the close-packed faces of bare metals, changing the metal"], "definition": "The energy of the slab with one adsorbate, less those of the relaxed clean slab and the free adsorbate, so that a negative one means binding. It has no zero-point, thermal or spin–orbit term.", "method": "Plane-wave PAW DFT, with a dipole correction and Gaussian smearing of 0.2 eV, extrapolated to none. r²SCAN+rVV10 relaxed the slabs at a cutoff of 570 eV with a shifted 2×2 mesh, and their energies are single points with a shifted 3×3 mesh. rev-vdW-DF2, vdW-DF2 and RPBE each relaxed the lowest structure and its references again, with no search of its own (so a looser form may be lower in it) and with the slab scaled to its own lattice, at 510 eV (570 for vdW-DF2). The free adsorbate is in a box, at Γ with 0.01 eV of smearing. The DFT code's cutoffs are the middle of a smooth edge, and its single points have its search for lower electronic states. The slab's runs have no spin, and that with the adsorbate was tested for a magnetic state.", "slab": "The slab was cut from the bulk crystal, with 4 atomic layers. The lowest 2 are held at the bulk's places. Its cell has 64 Ir, and one adsorbate on one side, which is 0.98 per nm².", "search": "The learned potential PET-MAD with D3 and another learned potential proposed poses from 208 starts and 24 further moves. DFT took a few steps in 6 trials, and went on to relax 2. The search was for the whole molecule, and didn't look for its reactions, whose products may lie much lower. Starts were put in contact, so a barrier may lie between the gas and a structure here.", "known_errors": "Against 21 measured energies of atoms, CH₃, CO and NO on late transition metals, most at a higher coverage than ours, r²SCAN+rVV10 failed our check. It missed them by 0.55 eV on average (23% of their mean), always binding too strongly, and changes between like cases by 0.14 eV (38%). The other methods' errors in the energies were 20% in rev-vdW-DF2, 8% in vdW-DF2 and 8% in RPBE. For CO and NO alone r²SCAN+rVV10's error was 51%, and it put CO on another site on 4 of 5 metals where it is measured on top. None of those adsorbates had F. Against the RPA on its own structures, on Cu, Ru, Mo and TiN, r²SCAN+rVV10 bound molecules more strongly by 0.42 eV on average (44%, in 38 cases), and atoms and radicals by 0.45 eV (12%, in 17). rev-vdW-DF2 did so by 21% and 13%. In 70 random cases, two searches that were at least as thorough as this one differed by over 0.05 eV in five (by up to 1.2 eV, or about 50%), and in a sixth only one of them found a minimum with the molecule whole. So a lower structure is missed in a few per cent or more. In 25 cases, 1.3 to 2 times the area moved the energy by 0.02 eV on average (1%), and 0.19 at most. On ten metallic faces two more held layers moved CO's and O's energies by 0.06 eV on average (2%), and by 0.13 at most. ", "adsorption_energy_eV": {"r²SCAN+rVV10": -5.48, "rev-vdW-DF2": -5.33, "vdW-DF2": -4.42, "RPBE": -4.79}, "agreement": "The 4 functionals agree on the sign. They span 1.06 eV, or 19% of r²SCAN+rVV10's value.", "in_r²SCAN+rVV10": {"geometry": {"about": "A bond here is a distance within 0.4 Å of the sum of two covalent radii, or 0.3 Å with H.", "binding": "Its C is bonded to 3 Ir of the surface, in a hollow with an atom of the next layer beneath it.", "bonds_to_the_surface": {"adsorbate C to surface Ir": {"ang": [2.0, 2.0, 2.01], "bond_index_ICOBI": [0.68, 0.68, 0.68]}}, "height_of_its_lowest_C_over_the_outermost_Ir_ang": 1.25, "its_most_changed_bonds_free_and_adsorbed_ang": {"C–F": [[1.275, 1.32]]}, "largest_move_in_the_slab_but_for_H_ang": {"Ir": 0.11}, "shortest_distance_to_its_periodic_images_ang": 10.84}, "parts_of_the_energy_eV": {"straining_the_slab": 0.25, "straining_the_adsorbate": 0.04, "joining_the_two_in_those_shapes": -5.77}, "rVV10's_term_within_the_whole_eV": -0.19, "bader_charges_e": {"net_on_the_adsorbate's_atoms": -0.34, "at_its_closest_bonds_before_and_after": {"adsorbate C": [0.68, 0.31], "surface Ir": [-0.07, 0.06]}}, "dipole_of_the_free_adsorbate_debye": 0.84, "work_function_clean_and_covered_eV": [5.63, 5.67], "d_band_centre_of_the_clean_site_from_the_fermi_level_eV": {"Ir": -2.32}, "moments_muB": {"free_adsorbate": 1.0, "clean_slab": 0.0, "slab_with_the_adsorbate": 0.0, "of_which_on_the_adsorbate_by_hirshfeld": 0.0}, "vibrations": {"about": "Harmonic and unscaled. The slab is fixed. Modes against the surface are rough, and those under 100 cm⁻¹ aren't listed.", "free_per_cm": [1294], "adsorbed_per_cm": [1183, 503, 497, 405, 174, 174], "change_of_zero_point_energy_on_adsorption_eV": 0.1}, "other_relaxed_structures": [{"binding": "Its C is bonded to 3 Ir of the surface, in a hollow with no atom of the next layer beneath it.", "closest_bonds": ["adsorbate C to surface Ir, 2.00 Å", "adsorbate C to surface Ir, 2.01 Å"], "energy_from_the_same_zero_eV": -5.39}], "structure": {"about": "In Å, from the slab's nearest atom, with z along the outward normal.", "cell_ang": [[10.844, 0.0, 0.0], [-5.422, 9.391, 0.0], [0.0, 0.0, 24.0]], "adsorbate": ["C 1.40 0.81 1.18", "F 1.41 0.81 2.50"], "nearest_atoms_of_the_slab": ["Ir 0.00 0.00 0.00", "Ir 1.40 2.43 0.00", "Ir 2.81 0.00 0.00", "Ir 1.41 -2.36 -0.09", "Ir 4.15 2.39 -0.09", "Ir -1.35 2.40 -0.09", "Ir 1.41 0.81 -2.27", "Ir 2.76 4.72 -0.09", "Ir -1.31 -2.32 -0.09", "Ir 0.05 4.73 -0.09"]}}, "as_the_other_functionals_relaxed_it": {"rev-vdW-DF2": {"lattice_longer_by_percent": 0.6, "bond_from_its_C_to_Ir_ang": 2.02}, "vdW-DF2": {"lattice_longer_by_percent": 4.0, "bond_from_its_C_to_Ir_ang": 2.05}, "RPBE": {"lattice_longer_by_percent": 1.4, "bond_from_its_C_to_Ir_ang": 2.02}}, "orbital_levels_from_the_vacuum_eV": {"about": "An empty level within 1.2 eV of the vacuum is left out.", "r²SCAN+rVV10": {"free_adsorbate": {"highest_filled": -5.08, "lowest_empty": -3.77}}}, "runs_below": "They are those on the slab with its adsorbate, and any that ran out of memory. The references' had like inputs, and are left out with their warnings. The first steps were stopped after six on purpose, which the DFT code can call a failure.", "run_times": ["relaxations with a learned potential, and not DFT (66 atoms): 11 s on one shared H100.", "search for poses with the learned potential PET-MAD-S 1.6.0 and D3 (66 atoms): 478 s on 16 vCPUs (AMD EPYC).", "r²SCAN+rVV10 first steps from several poses in the DFT code, 2 runs (66 atoms): 659 to 2,301 s each on 8 vCPUs (AMD EPYC).", "r²SCAN+rVV10 forces at displaced structures, for vibrations, in the DFT code (66 atoms): 604 s on 8 vCPUs (AMD EPYC).", "r²SCAN+rVV10 single point (66 atoms): 1,821 s on 16 vCPUs (AMD EPYC).", "r²SCAN+rVV10 single point (66 atoms): 550 s on 8 vCPUs (Intel Xeon).", "rev-vdW-DF2 relaxation (66 atoms): 88 s on 8 vCPUs (Intel Xeon).", "rev-vdW-DF2 single point (66 atoms): 97 s on 8 vCPUs (AMD EPYC).", "vdW-DF2 relaxation (66 atoms): 253 s on 8 vCPUs (Intel Xeon).", "vdW-DF2 single point (66 atoms): 448 s on 8 vCPUs (Intel Xeon).", "RPBE relaxation (66 atoms): 53 s on 8 vCPUs (AMD EPYC).", "RPBE single point (66 atoms): 79 s on 8 vCPUs (AMD EPYC)."]}